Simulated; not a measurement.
{"material": "amorphous Hf₀.₉P₀.₁O₂.₀₅ on 4H-SiC", "family": "amorphous insulators on GaN and silicon carbide", "design": {"channel": "4H-SiC", "host": "Hf", "guest": "P", "share": 0.1, "nitrogen": 0}, "what": "one periodic stack of amorphous Hf₀.₉P₀.₁O₂.₀₅ and 4H-SiC(0001), with two interfaces", "formula": "Hf32C120H24O86P4Si120", "method": "Quenched from the melt with the learned potential PET-MAD, and partly relaxed in r²SCAN with the channel's inner planes held. The barriers use this stack's line-up, HSE06 edges for the channel, and dielectric-dependent PBE0 edges for the vibrating glass. The channel is two mirrored halves, whose backs are capped with hydrogen and face each other across a gap.", "check_against_measurements": {"summary": "Barriers for holes were compared with 18 photoemission values from three groups, mostly of simple oxides on GaN. A change of insulator within one group's values was 0.63 eV off, against 1.03 eV for predicting no change, but among the metal oxides alone it was hardly better than predicting no change. Barriers for electrons failed the same check (1.6 eV off, no better than no change), and oxynitrides, the interface's own dipole and the other properties are unchecked.", "properties": {"barrier for holes": {"bar": "missed, with an error in a change of 0.63 eV, where 0.5 was allowed and predicting no change gives 1.03", "least_change_taken_as_resolved": "0.65 eV"}}, "failed": {"barrier for electrons": "an error in a change of 1.63 eV, against a bar of 0.50 and 1.60 for predicting no change"}}, "known_limit": "Against 12 measured cases on GaN and SiC, ten of this method's conduction edges were within about 0.8 eV, as often high as low. MgO's was about 3 eV too low, and that of an oxide of Al and Ti 1.5 eV too high. So a change in the barrier for electrons between insulators was no better than predicting none.", "caveats": ["By our own rule, a cell is partly crystallised if its cations' strongest Bragg peak is over half a perfect crystal's. Glassy ones have 0.15 to 0.4 of it, and some lie between.", "The hybrid's gaps of these glasses can miss those of real films by about 2 eV either way. Silica's is 9.9 eV against a measured 8.9 (Afanas'ev and Stesmans, 2000), and MgO's barriers on GaN are 2.3 eV for holes and 0.1 for electrons, against a measured 1.2 and 2.8 (Supardan and colleagues, 2019)."], "against_photoemission": "This very pair wasn't compared. In the check's HfO₂ on 4H-SiC, the insulator's conduction edge over the channel's valence edge is 0.23 eV above one group's measured value, and the barrier for holes is 0.57 eV above one group's measured value. This design may miss by another amount.", "quench_ps": 13.8, "partly_crystallised": false, "strongest_bragg_peak_of_the_cations": 0.226, "barriers_ev": {"electrons": 1.219, "holes": 2.042}, "r2scan_gap_at_one_k_point_ev": 2.551, "largest_force_left_ev_angstrom": 0.098, "structure_from_learned_potential": {"lattice_angstrom": [[9.228, 5.328, 0.0], [-9.228, 5.328, 0.0], [0.0, 0.0, 46.451]], "sites_fractional": [["Si", 0.999, 0.5024, 0.5894], ["Si", 0.1701, 0.838, 0.5911], ["Si", 0.9961, 0.0017, 0.5897], ["Si", 0.1652, 0.3341, 0.591], ["Si", 0.3337, 0.669, 0.5897], ["Si", 0.3266, 0.1671, 0.5918], ["Si", 0.5026, 0.5055, 0.5907], ["Si", 0.6663, 0.8365, 0.5883], ["Si", 0.5025, 0.0052, 0.5894], ["Si", 0.6654, 0.336, 0.591], ["Si", 0.834, 0.6701, 0.5902], ["Si", 0.8293, 0.1665, 0.5907], ["C", 0.1661, 0.6682, 0.5769], ["C", 0.334, 0.0046, 0.5768], ["C", 0.1636, 0.1691, 0.5765], ["C", 0.3322, 0.5007, 0.5772], ["C", 0.4981, 0.8349, 0.5759], ["C", 0.4975, 0.3345, 0.5782], ["C", 0.6681, 0.6697, 0.576], ["C", 0.8318, 0.0028, 0.5758], ["C", 0.6673, 0.1715, 0.5764], ["C", 0.8331, 0.502, 0.5766], ["C", 0.0016, 0.8363, 0.5773], ["C", 0.999, 0.3348, 0.5777], ["Si", 0.1665, 0.667, 0.5359], ["Si", 0.3333, 0.0011, 0.5362], ["Si", 0.1663, 0.1673, 0.536], ["Si", 0.333, 0.4997, 0.5361], ["Si", 0.4993, 0.8334, 0.5355], ["Si", 0.4993, 0.3331, 0.5366], ["Si", 0.667, 0.667, 0.5357], ["Si", 0.8332, 0.0006, 0.5356], ["Si", 0.6668, 0.1677, 0.5359], ["Si", 0.8332, 0.5001, 0.5359], ["Si", 0.0004, 0.8339, 0.5362], ["Si", 0.9998, 0.3333, 0.5362], ["C", 0.1667, 0.5, 0.5223], ["C", 0.3333, 0.8333, 0.5223], ["C", 0.1667, 1.0, 0.5223], ["C", 0.3333, 0.3333, 0.5223], ["C", 0.5, 0.6667, 0.5223], ["C", 0.5, 0.1667, 0.5223], ["C", 0.6667, 0.5, 0.5223], ["C", 0.8333, 0.8333, 0.5223], ["C", 0.6667, 1.0, 0.5223], ["C", 0.8333, 0.3333, 0.5223], ["C", 0.0, 0.6667, 0.5223], ["C", 0.0, 0.1667, 0.5223], ["Si", 0.1667, 0.5, 0.4816], ["Si", 0.3333, 0.8333, 0.4816], ["Si", 0.1667, 1.0, 0.4816], ["Si", 0.3333, 0.3333, 0.4816], ["Si", 0.5, 0.6667, 0.4816], ["Si", 0.5, 0.1667, 0.4816], ["Si", 0.6667, 0.5, 0.4816], ["Si", 0.8333, 0.8333, 0.4816], ["Si", 0.6667, 1.0, 0.4816], ["Si", 0.8333, 0.3333, 0.4816], ["Si", 0.0, 0.6667, 0.4816], ["Si", 0.0, 0.1667, 0.4816], ["C", 0.1667, 0.6667, 0.468], ["C", 0.3333, 0.0, 0.468], ["C", 0.1667, 0.1667, 0.468], ["C", 0.3333, 0.5, 0.468], ["C", 0.5, 0.8333, 0.468], ["C", 0.5, 0.3333, 0.468], ["C", 0.6667, 0.6667, 0.468], ["C", 0.8333, 0.0, 0.468], ["C", 0.6667, 0.1667, 0.468], ["C", 0.8333, 0.5, 0.468], ["C", 0.0, 0.8333, 0.468], ["C", 0.0, 0.3333, 0.468], ["Si", 0.1667, 0.6667, 0.4273], ["Si", 0.3333, 0.0, 0.4273], ["Si", 0.1667, 0.1667, 0.4273], ["Si", 0.3333, 0.5, 0.4273], ["Si", 0.5, 0.8333, 0.4273], ["Si", 0.5, 0.3333, 0.4273], ["Si", 0.6667, 0.6667, 0.4273], ["Si", 0.8333, 0.0, 0.4273], ["Si", 0.6667, 0.1667, 0.4273], ["Si", 0.8333, 0.5, 0.4273], ["Si", 0.0, 0.8333, 0.4273], ["Si", 0.0, 0.3333, 0.4273], ["C", 1.0, 0.5, 0.4139], ["C", 0.1667, 0.8333, 0.4139], ["C", 0.0, 0.0, 0.4139], ["C", 0.1667, 0.3333, 0.4139], ["C", 0.3333, 0.6667, 0.4139], ["C", 0.3333, 0.1667, 0.4139], ["C", 0.5, 0.5, 0.4139], ["C", 0.6667, 0.8333, 0.4139], ["C", 0.5, 1.0, 0.4139], ["C", 0.6667, 0.3333, 0.4139], ["C", 0.8333, 0.6667, 0.4139], ["C", 0.8333, 0.1667, 0.4139], ["Si", 1.0, 0.5, 0.3731], ["Si", 0.1667, 0.8333, 0.3731], ["Si", 0.0, 0.0, 0.3731], ["Si", 0.1667, 0.3333, 0.3731], ["Si", 0.3333, 0.6667, 0.3731], ["Si", 0.3333, 0.1667, 0.3731], ["Si", 0.5, 0.5, 0.3731], ["Si", 0.6667, 0.8333, 0.3731], ["Si", 0.5, 1.0, 0.3731], ["Si", 0.6667, 0.3333, 0.3731], ["Si", 0.8333, 0.6667, 0.3731], ["Si", 0.8333, 0.1667, 0.3731], ["C", 0.1667, 0.6667, 0.3596], ["C", 0.3333, 0.0, 0.3596], ["C", 0.1667, 0.1667, 0.3596], ["C", 0.3333, 0.5, 0.3596], ["C", 0.5, 0.8333, 0.3596], ["C", 0.5, 0.3333, 0.3596], ["C", 0.6667, 0.6667, 0.3596], ["C", 0.8333, 0.0, 0.3596], ["C", 0.6667, 0.1667, 0.3596], ["C", 0.8333, 0.5, 0.3596], ["C", 0.0, 0.8333, 0.3596], ["C", 0.0, 0.3333, 0.3596], ["H", 0.1667, 0.6667, 0.3365], ["H", 0.3333, 0.0, 0.3365], ["H", 0.1667, 0.1667, 0.3365], ["H", 0.3333, 0.5, 0.3365], ["H", 0.5, 0.8333, 0.3365], ["H", 0.5, 0.3333, 0.3365], ["H", 0.6667, 0.6667, 0.3365], ["H", 0.8333, 0.0, 0.3365], ["H", 0.6667, 0.1667, 0.3365], ["H", 0.8333, 0.5, 0.3365], ["H", 0.0, 0.8333, 0.3365], ["H", 0.0, 0.3333, 0.3365], ["Si", 0.9995, 0.5029, 0.0012], ["Si", 0.1667, 0.8387, 0.9994], ["Si", 0.0068, 0.0049, 0.9984], ["Si", 0.1662, 0.3382, 0.0003], ["Si", 0.3275, 0.6644, 0.0004], ["Si", 0.3378, 0.1722, 0.0006], ["Si", 0.4961, 0.4985, 0.0001], ["Si", 0.6672, 0.836, 0.0007], ["Si", 0.5024, 0.0027, 0.0006], ["Si", 0.665, 0.339, 0.0002], ["Si", 0.8343, 0.6743, 0.998], ["Si", 0.8297, 0.1651, 0.001], ["C", 0.1657, 0.6702, 0.0136], ["C", 0.3361, 0.003, 0.0132], ["C", 0.1695, 0.1729, 0.013], ["C", 0.3312, 0.5022, 0.014], ["C", 0.4973, 0.8325, 0.0128], ["C", 0.5, 0.3362, 0.015], ["C", 0.6651, 0.6685, 0.0125], ["C", 0.8357, 0.0014, 0.0132], ["C", 0.6665, 0.1698, 0.0137], ["C", 0.8344, 0.5057, 0.0125], ["C", 0.0004, 0.8369, 0.0133], ["C", 0.9969, 0.3331, 0.0133], ["Si", 0.1664, 0.6676, 0.0543], ["Si", 0.334, 0.0006, 0.0541], ["Si", 0.1672, 0.168, 0.0539], ["Si", 0.333, 0.5001, 0.0544], ["Si", 0.4991, 0.8327, 0.0542], ["Si", 0.4998, 0.3336, 0.0547], ["Si", 0.6668, 0.6671, 0.0538], ["Si", 0.8342, 1.0, 0.0541], ["Si", 0.6664, 0.1673, 0.0544], ["Si", 0.8337, 0.5016, 0.0538], ["Si", 0.9998, 0.8338, 0.0538], ["Si", 0.9992, 0.3328, 0.0544], ["C", 0.1667, 0.5, 0.0676], ["C", 0.3333, 0.8333, 0.0676], ["C", 0.1667, 1.0, 0.0676], ["C", 0.3333, 0.3333, 0.0676], ["C", 0.5, 0.6667, 0.0676], ["C", 0.5, 0.1667, 0.0676], ["C", 0.6667, 0.5, 0.0676], ["C", 0.8333, 0.8333, 0.0676], ["C", 0.6667, 1.0, 0.0676], ["C", 0.8333, 0.3333, 0.0676], ["C", 0.0, 0.6667, 0.0676], ["C", 0.0, 0.1667, 0.0676], ["Si", 0.1667, 0.5, 0.1084], ["Si", 0.3333, 0.8333, 0.1084], ["Si", 0.1667, 1.0, 0.1084], ["Si", 0.3333, 0.3333, 0.1084], ["Si", 0.5, 0.6667, 0.1084], ["Si", 0.5, 0.1667, 0.1084], ["Si", 0.6667, 0.5, 0.1084], ["Si", 0.8333, 0.8333, 0.1084], ["Si", 0.6667, 1.0, 0.1084], ["Si", 0.8333, 0.3333, 0.1084], ["Si", 0.0, 0.6667, 0.1084], ["Si", 0.0, 0.1667, 0.1084], ["C", 0.1667, 0.6667, 0.122], ["C", 0.3333, 0.0, 0.122], ["C", 0.1667, 0.1667, 0.122], ["C", 0.3333, 0.5, 0.122], ["C", 0.5, 0.8333, 0.122], ["C", 0.5, 0.3333, 0.122], ["C", 0.6667, 0.6667, 0.122], ["C", 0.8333, 0.0, 0.122], ["C", 0.6667, 0.1667, 0.122], ["C", 0.8333, 0.5, 0.122], ["C", 0.0, 0.8333, 0.122], ["C", 0.0, 0.3333, 0.122], ["Si", 0.1667, 0.6667, 0.1626], ["Si", 0.3333, 0.0, 0.1626], ["Si", 0.1667, 0.1667, 0.1626], ["Si", 0.3333, 0.5, 0.1626], ["Si", 0.5, 0.8333, 0.1626], ["Si", 0.5, 0.3333, 0.1626], ["Si", 0.6667, 0.6667, 0.1626], ["Si", 0.8333, 0.0, 0.1626], ["Si", 0.6667, 0.1667, 0.1626], ["Si", 0.8333, 0.5, 0.1626], ["Si", 0.0, 0.8333, 0.1626], ["Si", 0.0, 0.3333, 0.1626], ["C", 1.0, 0.5, 0.1761], ["C", 0.1667, 0.8333, 0.1761], ["C", 0.0, 0.0, 0.1761], ["C", 0.1667, 0.3333, 0.1761], ["C", 0.3333, 0.6667, 0.1761], ["C", 0.3333, 0.1667, 0.1761], ["C", 0.5, 0.5, 0.1761], ["C", 0.6667, 0.8333, 0.1761], ["C", 0.5, 1.0, 0.1761], ["C", 0.6667, 0.3333, 0.1761], ["C", 0.8333, 0.6667, 0.1761], ["C", 0.8333, 0.1667, 0.1761], ["Si", 1.0, 0.5, 0.2168], ["Si", 0.1667, 0.8333, 0.2168], ["Si", 0.0, 0.0, 0.2168], ["Si", 0.1667, 0.3333, 0.2168], ["Si", 0.3333, 0.6667, 0.2168], ["Si", 0.3333, 0.1667, 0.2168], ["Si", 0.5, 0.5, 0.2168], ["Si", 0.6667, 0.8333, 0.2168], ["Si", 0.5, 1.0, 0.2168], ["Si", 0.6667, 0.3333, 0.2168], ["Si", 0.8333, 0.6667, 0.2168], ["Si", 0.8333, 0.1667, 0.2168], ["C", 0.1667, 0.6667, 0.2304], ["C", 0.3333, 0.0, 0.2304], ["C", 0.1667, 0.1667, 0.2304], ["C", 0.3333, 0.5, 0.2304], ["C", 0.5, 0.8333, 0.2304], ["C", 0.5, 0.3333, 0.2304], ["C", 0.6667, 0.6667, 0.2304], ["C", 0.8333, 0.0, 0.2304], ["C", 0.6667, 0.1667, 0.2304], ["C", 0.8333, 0.5, 0.2304], ["C", 0.0, 0.8333, 0.2304], ["C", 0.0, 0.3333, 0.2304], ["H", 0.1667, 0.6667, 0.2534], ["H", 0.3333, 0.0, 0.2534], ["H", 0.1667, 0.1667, 0.2534], ["H", 0.3333, 0.5, 0.2534], ["H", 0.5, 0.8333, 0.2534], ["H", 0.5, 0.3333, 0.2534], ["H", 0.6667, 0.6667, 0.2534], ["H", 0.8333, 0.0, 0.2534], ["H", 0.6667, 0.1667, 0.2534], ["H", 0.8333, 0.5, 0.2534], ["H", 0.0, 0.8333, 0.2534], ["H", 0.0, 0.3333, 0.2534], ["O", 0.7963, 0.3054, 0.8849], ["O", 0.0331, 0.0175, 0.9642], ["O", 0.664, 0.8413, 0.6234], ["O", 0.0003, 0.5034, 0.6272], ["O", 0.1722, 0.8903, 0.7897], ["O", 0.5533, 0.1846, 0.8003], ["Hf", 0.4705, 0.2183, 0.7659], ["Hf", 0.7426, 0.012, 0.6575], ["O", 0.967, 0.5806, 0.7892], ["O", 0.1415, 0.4995, 0.9193], ["O", 0.3776, 0.4557, 0.8628], ["O", 0.354, 0.5324, 0.6722], ["O", 0.5656, 0.0731, 0.8747], ["O", 0.7518, 0.0634, 0.7637], ["Hf", 0.8316, 0.5059, 0.6497], ["O", 0.0869, 0.9808, 0.6845], ["Hf", 0.1681, 0.5098, 0.6524], ["Hf", 0.2124, 0.6488, 0.7174], ["O", 0.6781, 0.3518, 0.6263], ["O", 0.631, 0.5288, 0.9151], ["O", 0.9892, 0.0087, 0.6248], ["O", 0.3509, 0.6655, 0.8168], ["O", 0.9944, 0.8572, 0.8406], ["Hf", 0.3561, 0.266, 0.869], ["P", 0.156, 0.5017, 0.9512], ["O", 0.091, 0.4186, 0.8562], ["O", 0.8768, 0.7788, 0.7855], ["Hf", 0.9711, 0.9685, 0.872], ["Hf", 0.7928, 0.4787, 0.7197], ["O", 0.3061, 0.2197, 0.7925], ["O", 0.7611, 0.8318, 0.6708], ["O", 0.1754, 0.8567, 0.9649], ["O", 0.3348, 0.4517, 0.7223], ["Hf", 0.4152, 0.7005, 0.7767], ["O", 0.8236, 0.3225, 0.7413], ["O", 0.8311, 0.6911, 0.9634], ["Hf", 0.5882, 0.9726, 0.7326], ["O", 0.1441, 0.1632, 0.851], ["O", 0.3304, 0.6664, 0.6257], ["Hf", 0.1344, 0.1379, 0.6529], ["O", 0.9571, 0.1488, 0.6749], ["O", 0.8035, 0.1384, 0.9648], ["O", 0.681, 0.5436, 0.8109], ["O", 0.707, 0.0886, 0.6968], ["O", 0.6686, 0.864, 0.9645], ["O", 0.0036, 0.5806, 0.7341], ["O", 0.2081, 0.5617, 0.7589], ["Hf", 0.3581, 0.8834, 0.6523], ["O", 0.3208, 0.2265, 0.9106], ["O", 0.0263, 0.9383, 0.7405], ["O", 0.1807, 0.6924, 0.8685], ["O", 0.6422, 0.7798, 0.774], ["P", 0.669, 0.0014, 0.9516], ["O", 0.8352, 0.6619, 0.6253], ["Hf", 0.1677, 0.0361, 0.8144], ["O", 0.3448, 0.1725, 0.9652], ["P", 0.632, 0.2338, 0.8862], ["P", 0.3868, 0.4345, 0.693], ["O", 0.2928, 0.9431, 0.9108], ["O", 0.8137, 0.6698, 0.737], ["O", 0.5127, 0.007, 0.6242], ["Hf", 0.244, 0.3365, 0.7615], ["O", 0.096, 0.4443, 0.6933], ["O", 0.2999, 0.1983, 0.7396], ["O", 0.2954, 0.6365, 0.9642], ["Hf", 0.0351, 0.7638, 0.7594], ["O", 0.2951, 0.1598, 0.6264], ["O", 0.7778, 0.9122, 0.7249], ["O", 0.4874, 0.9146, 0.7766], ["O", 0.4502, 0.7858, 0.8757], ["O", 0.8211, 0.3767, 0.685], ["O", 0.5815, 0.2245, 0.9169], ["O", 0.2011, 0.8332, 0.7283], ["O", 0.6185, 0.4098, 0.7495], ["O", 0.4786, 0.4802, 0.9659], ["O", 0.1331, 0.3622, 0.7962], ["O", 0.6747, 0.9965, 0.9198], ["Hf", 0.1915, 0.0113, 0.9378], ["O", 0.2988, 0.0452, 0.8499], ["Hf", 0.9152, 0.2592, 0.7068], ["O", 0.6464, 0.9502, 0.832], ["O", 0.2138, 0.6961, 0.6746], ["Hf", 0.3048, 0.5918, 0.8553], ["Hf", 0.8862, 0.6515, 0.8212], ["O", 0.8618, 0.2632, 0.8061], ["Hf", 0.8856, 0.8309, 0.7025], ["O", 0.1593, 0.3358, 0.6279], ["Hf", 0.5135, 0.3537, 0.9379], ["Hf", 0.259, 0.0316, 0.7126], ["Hf", 0.6641, 0.9383, 0.8741], ["Hf", 0.3332, 0.9033, 0.8739], ["O", 0.8178, 0.1558, 0.6255], ["O", 0.5231, 0.845, 0.6679], ["O", 0.5149, 0.5303, 0.6252], ["Hf", 0.5617, 0.6818, 0.6548], ["O", 0.0193, 0.9248, 0.9101], ["O", 0.9379, 0.6224, 0.9106], ["O", 0.5635, 0.303, 0.8673], ["O", 0.8814, 0.0928, 0.8639], ["O", 0.3691, 0.023, 0.6803], ["O", 0.3023, 0.2774, 0.6826], ["O", 0.1905, 0.8408, 0.6257], ["Hf", 0.6523, 0.0731, 0.8006], ["Hf", 0.9872, 0.5113, 0.8836], ["O", 0.5317, 0.9997, 0.9644], ["O", 0.4269, 0.7647, 0.7292], ["Hf", 0.0112, 0.2424, 0.8302], ["O", 0.8839, 0.5408, 0.8532], ["O", 0.5524, 0.514, 0.6891], ["Hf", 0.8599, 0.9466, 0.7658], ["O", 0.6549, 0.3474, 0.9661], ["O", 0.0218, 0.5014, 0.9654], ["O", 0.8541, 0.6329, 0.6851], ["O", 0.9954, 0.0685, 0.8007], ["O", 0.7662, 0.8224, 0.8854], ["Hf", 0.8183, 0.7013, 0.9207], ["O", 0.4761, 0.0859, 0.7358], ["Hf", 0.6574, 0.598, 0.7724], ["O", 0.4365, 0.5126, 0.7743], ["O", 0.0391, 0.2715, 0.743], ["O", 0.1592, 0.3663, 0.9642], ["Hf", 0.9886, 0.4088, 0.7721]]}, "structure_after_r2scan": {"lattice_angstrom": [[9.228, 5.328, 0.0], [-9.228, 5.328, 0.0], [0.0, 0.0, 46.451]], "sites_fractional": [["Si", 0.9992, 0.4991, 0.5892], ["Si", 0.1703, 0.8346, 0.5911], ["Si", 0.9958, 0.9985, 0.5897], ["Si", 0.1652, 0.3304, 0.5907], ["Si", 0.3332, 0.6655, 0.5893], ["Si", 0.3271, 0.1634, 0.5911], ["Si", 0.5016, 0.5021, 0.5903], ["Si", 0.6664, 0.8331, 0.5881], ["Si", 0.5015, 0.0015, 0.5892], ["Si", 0.6644, 0.3319, 0.5906], ["Si", 0.8334, 0.6657, 0.5904], ["Si", 0.8287, 0.1629, 0.5906], ["C", 0.1658, 0.6654, 0.5767], ["C", 0.3336, 0.0011, 0.5766], ["C", 0.1634, 0.1657, 0.5764], ["C", 0.3319, 0.4978, 0.577], ["C", 0.4984, 0.832, 0.5759], ["C", 0.4972, 0.3318, 0.5779], ["C", 0.668, 0.6666, 0.576], ["C", 0.8317, 0.9998, 0.5757], ["C", 0.6667, 0.168, 0.5763], ["C", 0.8329, 0.4986, 0.5766], ["C", 0.001, 0.833, 0.5776], ["C", 0.9986, 0.3316, 0.5776], ["Si", 0.1664, 0.6665, 0.5359], ["Si", 0.3332, 0.0005, 0.5361], ["Si", 0.1661, 0.1667, 0.5359], ["Si", 0.3329, 0.4992, 0.536], ["Si", 0.4994, 0.8328, 0.5356], ["Si", 0.4992, 0.3326, 0.5365], ["Si", 0.6672, 0.6665, 0.5357], ["Si", 0.8331, 0.0001, 0.5356], ["Si", 0.6667, 0.1671, 0.5359], ["Si", 0.8333, 0.4996, 0.5359], ["Si", 0.0003, 0.8333, 0.5364], ["Si", 0.9996, 0.3327, 0.5362], ["C", 0.1667, 0.5, 0.5223], ["C", 0.3333, 0.8333, 0.5223], ["C", 0.1667, 1.0, 0.5223], ["C", 0.3333, 0.3333, 0.5223], ["C", 0.5, 0.6667, 0.5223], ["C", 0.5, 0.1667, 0.5223], ["C", 0.6667, 0.5, 0.5223], ["C", 0.8333, 0.8333, 0.5223], ["C", 0.6667, 1.0, 0.5223], ["C", 0.8333, 0.3333, 0.5223], ["C", 0.0, 0.6667, 0.5223], ["C", 0.0, 0.1667, 0.5223], ["Si", 0.1667, 0.5, 0.4816], ["Si", 0.3333, 0.8333, 0.4816], ["Si", 0.1667, 1.0, 0.4816], ["Si", 0.3333, 0.3333, 0.4816], ["Si", 0.5, 0.6667, 0.4816], ["Si", 0.5, 0.1667, 0.4816], ["Si", 0.6667, 0.5, 0.4816], ["Si", 0.8333, 0.8333, 0.4816], ["Si", 0.6667, 1.0, 0.4816], ["Si", 0.8333, 0.3333, 0.4816], ["Si", 0.0, 0.6667, 0.4816], ["Si", 0.0, 0.1667, 0.4816], ["C", 0.1667, 0.6667, 0.468], ["C", 0.3333, 0.0, 0.468], ["C", 0.1667, 0.1667, 0.468], ["C", 0.3333, 0.5, 0.468], ["C", 0.5, 0.8333, 0.468], ["C", 0.5, 0.3333, 0.468], ["C", 0.6667, 0.6667, 0.468], ["C", 0.8333, 0.0, 0.468], ["C", 0.6667, 0.1667, 0.468], ["C", 0.8333, 0.5, 0.468], ["C", 0.0, 0.8333, 0.468], ["C", 0.0, 0.3333, 0.468], ["Si", 0.1667, 0.6667, 0.4273], ["Si", 0.3333, 0.0, 0.4273], ["Si", 0.1667, 0.1667, 0.4273], ["Si", 0.3333, 0.5, 0.4273], ["Si", 0.5, 0.8333, 0.4273], ["Si", 0.5, 0.3333, 0.4273], ["Si", 0.6667, 0.6667, 0.4273], ["Si", 0.8333, 0.0, 0.4273], ["Si", 0.6667, 0.1667, 0.4273], ["Si", 0.8333, 0.5, 0.4273], ["Si", 0.0, 0.8333, 0.4273], ["Si", 0.0, 0.3333, 0.4273], ["C", 1.0, 0.5, 0.4139], ["C", 0.1667, 0.8333, 0.4139], ["C", 0.0, 0.0, 0.4139], ["C", 0.1667, 0.3333, 0.4139], ["C", 0.3333, 0.6667, 0.4139], ["C", 0.3333, 0.1667, 0.4139], ["C", 0.5, 0.5, 0.4139], ["C", 0.6667, 0.8333, 0.4139], ["C", 0.5, 1.0, 0.4139], ["C", 0.6667, 0.3333, 0.4139], ["C", 0.8333, 0.6667, 0.4139], ["C", 0.8333, 0.1667, 0.4139], ["Si", 1.0, 0.5, 0.3731], ["Si", 0.1667, 0.8333, 0.3731], ["Si", 0.0, 0.0, 0.3731], ["Si", 0.1667, 0.3333, 0.3731], ["Si", 0.3333, 0.6667, 0.3731], ["Si", 0.3333, 0.1667, 0.3731], ["Si", 0.5, 0.5, 0.3731], ["Si", 0.6667, 0.8333, 0.3731], ["Si", 0.5, 1.0, 0.3731], ["Si", 0.6667, 0.3333, 0.3731], ["Si", 0.8333, 0.6667, 0.3731], ["Si", 0.8333, 0.1667, 0.3731], ["C", 0.1667, 0.6667, 0.3596], ["C", 0.3333, 0.0, 0.3596], ["C", 0.1667, 0.1667, 0.3596], ["C", 0.3333, 0.5, 0.3596], ["C", 0.5, 0.8333, 0.3596], ["C", 0.5, 0.3333, 0.3596], ["C", 0.6667, 0.6667, 0.3596], ["C", 0.8333, 0.0, 0.3596], ["C", 0.6667, 0.1667, 0.3596], ["C", 0.8333, 0.5, 0.3596], ["C", 0.0, 0.8333, 0.3596], ["C", 0.0, 0.3333, 0.3596], ["H", 0.1667, 0.6667, 0.3365], ["H", 0.3333, 0.0, 0.3365], ["H", 0.1667, 0.1667, 0.3365], ["H", 0.3333, 0.5, 0.3365], ["H", 0.5, 0.8333, 0.3365], ["H", 0.5, 0.3333, 0.3365], ["H", 0.6667, 0.6667, 0.3365], ["H", 0.8333, 0.0, 0.3365], ["H", 0.6667, 0.1667, 0.3365], ["H", 0.8333, 0.5, 0.3365], ["H", 0.0, 0.8333, 0.3365], ["H", 0.0, 0.3333, 0.3365], ["Si", 0.0001, 0.5006, 0.001], ["Si", 0.1673, 0.8355, 0.9995], ["Si", 0.0073, 0.0019, 0.9982], ["Si", 0.167, 0.3354, 0.0005], ["Si", 0.3285, 0.6623, 0.0004], ["Si", 0.3381, 0.1692, 0.0005], ["Si", 0.4967, 0.4959, 0.9997], ["Si", 0.6681, 0.8335, 0.0009], ["Si", 0.5033, 0.0003, 0.0003], ["Si", 0.666, 0.3362, 0.0001], ["Si", 0.8349, 0.6709, 0.9979], ["Si", 0.8308, 0.163, 0.0009], ["C", 0.1663, 0.6678, 0.0136], ["C", 0.3367, 0.0005, 0.0131], ["C", 0.1698, 0.1703, 0.0129], ["C", 0.3325, 0.5001, 0.0139], ["C", 0.4978, 0.8303, 0.0128], ["C", 0.5007, 0.3339, 0.0147], ["C", 0.6658, 0.666, 0.0123], ["C", 0.8367, 0.9996, 0.0132], ["C", 0.6672, 0.1677, 0.0136], ["C", 0.8352, 0.5031, 0.0125], ["C", 0.0008, 0.8342, 0.0132], ["C", 0.9975, 0.3311, 0.0133], ["Si", 0.1664, 0.6672, 0.0542], ["Si", 0.3343, 0.0002, 0.054], ["Si", 0.1673, 0.1676, 0.0539], ["Si", 0.3333, 0.4998, 0.0543], ["Si", 0.4988, 0.8321, 0.0542], ["Si", 0.4998, 0.3332, 0.0545], ["Si", 0.6667, 0.6665, 0.0537], ["Si", 0.8347, 0.9997, 0.054], ["Si", 0.6663, 0.1669, 0.0543], ["Si", 0.8339, 0.5012, 0.0537], ["Si", 0.9997, 0.8332, 0.0536], ["Si", 0.999, 0.3323, 0.0543], ["C", 0.1667, 0.5, 0.0676], ["C", 0.3333, 0.8333, 0.0676], ["C", 0.1667, 1.0, 0.0676], ["C", 0.3333, 0.3333, 0.0676], ["C", 0.5, 0.6667, 0.0676], ["C", 0.5, 0.1667, 0.0676], ["C", 0.6667, 0.5, 0.0676], ["C", 0.8333, 0.8333, 0.0676], ["C", 0.6667, 1.0, 0.0676], ["C", 0.8333, 0.3333, 0.0676], ["C", 0.0, 0.6667, 0.0676], ["C", 0.0, 0.1667, 0.0676], ["Si", 0.1667, 0.5, 0.1084], ["Si", 0.3333, 0.8333, 0.1084], ["Si", 0.1667, 1.0, 0.1084], ["Si", 0.3333, 0.3333, 0.1084], ["Si", 0.5, 0.6667, 0.1084], ["Si", 0.5, 0.1667, 0.1084], ["Si", 0.6667, 0.5, 0.1084], ["Si", 0.8333, 0.8333, 0.1084], ["Si", 0.6667, 1.0, 0.1084], ["Si", 0.8333, 0.3333, 0.1084], ["Si", 0.0, 0.6667, 0.1084], ["Si", 0.0, 0.1667, 0.1084], ["C", 0.1667, 0.6667, 0.122], ["C", 0.3333, 0.0, 0.122], ["C", 0.1667, 0.1667, 0.122], ["C", 0.3333, 0.5, 0.122], ["C", 0.5, 0.8333, 0.122], ["C", 0.5, 0.3333, 0.122], ["C", 0.6667, 0.6667, 0.122], ["C", 0.8333, 0.0, 0.122], ["C", 0.6667, 0.1667, 0.122], ["C", 0.8333, 0.5, 0.122], ["C", 0.0, 0.8333, 0.122], ["C", 0.0, 0.3333, 0.122], ["Si", 0.1667, 0.6667, 0.1626], ["Si", 0.3333, 0.0, 0.1626], ["Si", 0.1667, 0.1667, 0.1626], ["Si", 0.3333, 0.5, 0.1626], ["Si", 0.5, 0.8333, 0.1626], ["Si", 0.5, 0.3333, 0.1626], ["Si", 0.6667, 0.6667, 0.1626], ["Si", 0.8333, 0.0, 0.1626], ["Si", 0.6667, 0.1667, 0.1626], ["Si", 0.8333, 0.5, 0.1626], ["Si", 0.0, 0.8333, 0.1626], ["Si", 0.0, 0.3333, 0.1626], ["C", 1.0, 0.5, 0.1761], ["C", 0.1667, 0.8333, 0.1761], ["C", 0.0, 0.0, 0.1761], ["C", 0.1667, 0.3333, 0.1761], ["C", 0.3333, 0.6667, 0.1761], ["C", 0.3333, 0.1667, 0.1761], ["C", 0.5, 0.5, 0.1761], ["C", 0.6667, 0.8333, 0.1761], ["C", 0.5, 1.0, 0.1761], ["C", 0.6667, 0.3333, 0.1761], ["C", 0.8333, 0.6667, 0.1761], ["C", 0.8333, 0.1667, 0.1761], ["Si", 1.0, 0.5, 0.2168], ["Si", 0.1667, 0.8333, 0.2168], ["Si", 0.0, 0.0, 0.2168], ["Si", 0.1667, 0.3333, 0.2168], ["Si", 0.3333, 0.6667, 0.2168], ["Si", 0.3333, 0.1667, 0.2168], ["Si", 0.5, 0.5, 0.2168], ["Si", 0.6667, 0.8333, 0.2168], ["Si", 0.5, 1.0, 0.2168], ["Si", 0.6667, 0.3333, 0.2168], ["Si", 0.8333, 0.6667, 0.2168], ["Si", 0.8333, 0.1667, 0.2168], ["C", 0.1667, 0.6667, 0.2304], ["C", 0.3333, 0.0, 0.2304], ["C", 0.1667, 0.1667, 0.2304], ["C", 0.3333, 0.5, 0.2304], ["C", 0.5, 0.8333, 0.2304], ["C", 0.5, 0.3333, 0.2304], ["C", 0.6667, 0.6667, 0.2304], ["C", 0.8333, 0.0, 0.2304], ["C", 0.6667, 0.1667, 0.2304], ["C", 0.8333, 0.5, 0.2304], ["C", 0.0, 0.8333, 0.2304], ["C", 0.0, 0.3333, 0.2304], ["H", 0.1667, 0.6667, 0.2534], ["H", 0.3333, 0.0, 0.2534], ["H", 0.1667, 0.1667, 0.2534], ["H", 0.3333, 0.5, 0.2534], ["H", 0.5, 0.8333, 0.2534], ["H", 0.5, 0.3333, 0.2534], ["H", 0.6667, 0.6667, 0.2534], ["H", 0.8333, 0.0, 0.2534], ["H", 0.6667, 0.1667, 0.2534], ["H", 0.8333, 0.5, 0.2534], ["H", 0.0, 0.8333, 0.2534], ["H", 0.0, 0.3333, 0.2534], ["O", 0.7998, 0.2879, 0.8867], ["O", 0.0349, 0.0125, 0.964], ["O", 0.6678, 0.8354, 0.6234], ["O", 0.0016, 0.4982, 0.6269], ["O", 0.1742, 0.8643, 0.7903], ["O", 0.5605, 0.1654, 0.7994], ["Hf", 0.4769, 0.1972, 0.765], ["Hf", 0.7519, 0.0033, 0.6569], ["O", 0.9704, 0.5577, 0.7882], ["O", 0.146, 0.4919, 0.9197], ["O", 0.3814, 0.4354, 0.8616], ["O", 0.3587, 0.5317, 0.6725], ["O", 0.5687, 0.057, 0.876], ["O", 0.7615, 0.0441, 0.7644], ["Hf", 0.8295, 0.493, 0.6491], ["O", 0.0901, 0.9661, 0.6846], ["Hf", 0.1698, 0.5011, 0.6516], ["Hf", 0.2214, 0.628, 0.717], ["O", 0.6755, 0.3424, 0.6259], ["O", 0.6326, 0.5166, 0.9146], ["O", 0.9883, 0.0048, 0.6249], ["O", 0.3555, 0.6443, 0.8173], ["O", 0.9957, 0.8338, 0.8409], ["Hf", 0.3613, 0.2475, 0.8688], ["P", 0.1581, 0.4971, 0.9516], ["O", 0.0979, 0.3997, 0.8568], ["O", 0.8823, 0.7563, 0.7855], ["Hf", 0.9746, 0.949, 0.8718], ["Hf", 0.7997, 0.4612, 0.7195], ["O", 0.3085, 0.1927, 0.7914], ["O", 0.7682, 0.8214, 0.6705], ["O", 0.1769, 0.8501, 0.9648], ["O", 0.3355, 0.4401, 0.7219], ["Hf", 0.4211, 0.6801, 0.7771], ["O", 0.8299, 0.3046, 0.7412], ["O", 0.8331, 0.683, 0.9631], ["Hf", 0.5986, 0.9509, 0.7329], ["O", 0.1484, 0.141, 0.851], ["O", 0.3292, 0.6615, 0.6254], ["Hf", 0.1394, 0.1251, 0.653], ["O", 0.9631, 0.137, 0.6744], ["O", 0.8058, 0.1349, 0.9647], ["O", 0.6875, 0.5219, 0.8109], ["O", 0.7161, 0.0725, 0.6975], ["O", 0.67, 0.8595, 0.9649], ["O", 0.011, 0.5617, 0.7326], ["O", 0.2134, 0.5451, 0.7596], ["Hf", 0.3587, 0.8724, 0.6519], ["O", 0.3235, 0.2146, 0.9101], ["O", 0.0322, 0.9167, 0.7402], ["O", 0.1856, 0.675, 0.8691], ["O", 0.648, 0.7582, 0.7743], ["P", 0.672, 0.9969, 0.9519], ["O", 0.8328, 0.6511, 0.6255], ["Hf", 0.173, 0.013, 0.8145], ["O", 0.3457, 0.1668, 0.9651], ["P", 0.6353, 0.218, 0.8874], ["P", 0.3895, 0.4289, 0.6924], ["O", 0.2917, 0.9301, 0.9107], ["O", 0.8203, 0.6501, 0.7373], ["O", 0.5085, 0.0003, 0.6239], ["Hf", 0.2508, 0.3172, 0.7612], ["O", 0.1013, 0.4284, 0.6922], ["O", 0.3082, 0.183, 0.7382], ["O", 0.2969, 0.6327, 0.9641], ["Hf", 0.0412, 0.7407, 0.759], ["O", 0.2964, 0.1522, 0.6258], ["O", 0.7802, 0.8893, 0.7254], ["O", 0.4973, 0.8944, 0.7767], ["O", 0.4561, 0.7688, 0.8763], ["O", 0.8275, 0.3628, 0.6843], ["O", 0.582, 0.2117, 0.9178], ["O", 0.2098, 0.8133, 0.7289], ["O", 0.6249, 0.3895, 0.7493], ["O", 0.48, 0.4749, 0.9654], ["O", 0.1405, 0.3399, 0.7961], ["O", 0.6801, 0.9888, 0.9201], ["Hf", 0.1929, 0.0034, 0.938], ["O", 0.3046, 0.0245, 0.8496], ["Hf", 0.9221, 0.2457, 0.7065], ["O", 0.6467, 0.9322, 0.8329], ["O", 0.217, 0.6858, 0.6751], ["Hf", 0.3112, 0.5751, 0.8559], ["Hf", 0.8927, 0.6294, 0.8208], ["O", 0.8695, 0.2427, 0.8065], ["Hf", 0.889, 0.813, 0.7021], ["O", 0.1616, 0.331, 0.6274], ["Hf", 0.5144, 0.3451, 0.9382], ["Hf", 0.2604, 0.0088, 0.7133], ["Hf", 0.6688, 0.9236, 0.8749], ["Hf", 0.3376, 0.8855, 0.8749], ["O", 0.8175, 0.1498, 0.6255], ["O", 0.5291, 0.8385, 0.6674], ["O", 0.5127, 0.5241, 0.6249], ["Hf", 0.5676, 0.6752, 0.6546], ["O", 0.0204, 0.9099, 0.9103], ["O", 0.9354, 0.6063, 0.9086], ["O", 0.5698, 0.2866, 0.8676], ["O", 0.8852, 0.0728, 0.8631], ["O", 0.369, 0.0127, 0.6799], ["O", 0.3045, 0.275, 0.6808], ["O", 0.1913, 0.8353, 0.6257], ["Hf", 0.6589, 0.0544, 0.8009], ["Hf", 0.992, 0.4927, 0.8838], ["O", 0.5344, 0.9958, 0.9641], ["O", 0.4353, 0.7453, 0.7292], ["Hf", 0.02, 0.2248, 0.8306], ["O", 0.8958, 0.5119, 0.8509], ["O", 0.5549, 0.5068, 0.6887], ["Hf", 0.866, 0.9242, 0.7663], ["O", 0.6576, 0.343, 0.9659], ["O", 0.0237, 0.498, 0.9651], ["O", 0.8537, 0.6162, 0.6851], ["O", 0.0011, 0.0459, 0.8009], ["O", 0.7689, 0.8053, 0.8855], ["Hf", 0.8202, 0.688, 0.9205], ["O", 0.4813, 0.063, 0.7359], ["Hf", 0.6632, 0.5765, 0.7726], ["O", 0.4424, 0.4917, 0.7739], ["O", 0.0477, 0.2572, 0.7426], ["O", 0.1599, 0.3615, 0.9644], ["Hf", 0.9938, 0.3854, 0.7724]]}, "definitions": "The barrier for holes is the channel's valence edge less the insulator's, and that for electrons is the insulator's conduction edge less the channel's. By our own rule, the glass's valence edge passes over one filled level for every 20 anions, which in oxides usually puts it 0.2 to 0.7 eV under the highest, and with nitrogen can put it further. Its conduction edge passes over up to as many empty levels that are spread over fewer than ten atoms.", "run_times": ["r²SCAN and HSE06 on the channel's crystal (8 atoms): 8 s on 16 vCPUs (Intel Xeon).", "melt, quench and vibrations of the glass with PET-MAD, 6 runs (110 atoms): 2,249 to 2,726 s each on 4 vCPUs (AMD EPYC).", "r²SCAN relaxation of the glass in the DFT code, 6 runs (110 atoms): 255 to 842 s each on 16 vCPUs (AMD EPYC).", "levels of the glass in the DFT code, once with HSE06 and twice with dielectric-dependent PBE0, 6 runs (110 atoms): 584 to 987 s each on 16 vCPUs (AMD EPYC, Intel Xeon).", "melt and quench of the insulator on the channel with PET-MAD, 10 runs (290 atoms): 772 to 2,811 s each on 16 vCPUs (AMD EPYC, Intel Xeon).", "r²SCAN relaxation of the stack in the DFT code, 10 runs (386 atoms): 265 to 628 s each on 16 vCPUs (AMD EPYC, Intel Xeon)."]}